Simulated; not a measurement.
{"material": "amorphous Al₀.₈B₀.₂O₁.₀₉N₀.₂₇ on GaN", "family": "amorphous insulators on GaN and silicon carbide", "design": {"channel": "GaN", "host": "Al", "guest": "B", "share": 0.2, "nitrogen": 0.2}, "what": "one periodic stack of amorphous Al₀.₈B₀.₂O₁.₀₉N₀.₂₇ and GaN(0001), with two interfaces", "formula": "Al48Ga120B12H18N138O72", "method": "Quenched from the melt with the learned potential PET-MAD, and partly relaxed in r²SCAN with the channel's inner planes held. The barriers use this stack's line-up, HSE06 edges for the channel, and dielectric-dependent PBE0 edges for the vibrating glass. The channel is two mirrored halves, whose backs are capped with hydrogen and face each other across a gap.", "check_against_measurements": {"summary": "Barriers for holes were compared with 18 photoemission values from three groups, mostly of simple oxides on GaN. A change of insulator within one group's values was 0.63 eV off, against 1.03 eV for predicting no change, but among the metal oxides alone it was hardly better than predicting no change. Barriers for electrons failed the same check (1.6 eV off, no better than no change), and oxynitrides, the interface's own dipole and the other properties are unchecked.", "properties": {"barrier for holes": {"bar": "missed, with an error in a change of 0.63 eV, where 0.5 was allowed and predicting no change gives 1.03", "least_change_taken_as_resolved": "0.65 eV"}}, "failed": {"barrier for electrons": "an error in a change of 1.63 eV, against a bar of 0.50 and 1.60 for predicting no change"}}, "known_limit": "Against 12 measured cases on GaN and SiC, ten of this method's conduction edges were within about 0.8 eV, as often high as low. MgO's was about 3 eV too low, and that of an oxide of Al and Ti 1.5 eV too high. So a change in the barrier for electrons between insulators was no better than predicting none.", "caveats": ["By our own rule, a cell is partly crystallised if its cations' strongest Bragg peak is over half a perfect crystal's. Glassy ones have 0.15 to 0.4 of it, and some lie between.", "The hybrid's gaps of these glasses can miss those of real films by about 2 eV either way. Silica's is 9.9 eV against a measured 8.9 (Afanas'ev and Stesmans, 2000), and MgO's barriers on GaN are 2.3 eV for holes and 0.1 for electrons, against a measured 1.2 and 2.8 (Supardan and colleagues, 2019)."], "against_photoemission": "This very pair wasn't compared. In the check's Al₂O₃ on GaN, the insulator's conduction edge over the channel's valence edge is 0.13 eV above the median of 3 series of measurements (whose values span 0.8 eV), and the barrier for holes is within 0.1 eV of the median of 2 series of measurements (whose values span 0.8 eV). Nitrogen moves the valence edge, and this design may miss by another amount.", "quench_ps": 13.8, "partly_crystallised": false, "strongest_bragg_peak_of_the_cations": 0.211, "barriers_ev": {"electrons": 1.592, "holes": 1.688}, "r2scan_gap_at_one_k_point_ev": 0.194, "largest_force_left_ev_angstrom": 0.712, "structure_from_learned_potential": {"lattice_angstrom": [[9.567, 5.524, 0.0], [-9.567, 5.524, 0.0], [0.0, 0.0, 47.348]], "sites_fractional": [["Ga", 0.9826, 0.4875, 0.5899], ["Ga", 0.1547, 0.8235, 0.5911], ["Ga", 0.9963, 0.9969, 0.59], ["Ga", 0.1674, 0.3358, 0.5927], ["Ga", 0.3203, 0.6591, 0.5924], ["Ga", 0.326, 0.1665, 0.593], ["Ga", 0.4983, 0.5066, 0.5962], ["Ga", 0.664, 0.8372, 0.5887], ["Ga", 0.4918, 0.9974, 0.5937], ["Ga", 0.6527, 0.3267, 0.5963], ["Ga", 0.8228, 0.6659, 0.5929], ["Ga", 0.8282, 0.1598, 0.5914], ["N", 0.1548, 0.6577, 0.5783], ["N", 0.3237, 0.9963, 0.5802], ["N", 0.1638, 0.168, 0.5787], ["N", 0.3303, 0.5, 0.579], ["N", 0.4879, 0.8294, 0.5802], ["N", 0.4929, 0.3346, 0.5809], ["N", 0.6609, 0.6668, 0.5781], ["N", 0.8334, 0.0018, 0.5764], ["N", 0.6604, 0.1618, 0.5797], ["N", 0.8189, 0.4952, 0.58], ["N", 0.9924, 0.8276, 0.5779], ["N", 0.9966, 0.3281, 0.5791], ["Ga", 0.1657, 0.6656, 0.5372], ["Ga", 0.3324, 0.0001, 0.5381], ["Ga", 0.1672, 0.1675, 0.5375], ["Ga", 0.334, 0.5, 0.538], ["Ga", 0.4977, 0.833, 0.5379], ["Ga", 0.4998, 0.3345, 0.539], ["Ga", 0.6657, 0.6655, 0.5375], ["Ga", 0.8339, 0.0009, 0.5362], ["Ga", 0.6658, 0.1665, 0.5383], ["Ga", 0.8301, 0.4994, 0.5381], ["Ga", 0.9985, 0.832, 0.5371], ["Ga", 0.0003, 0.3322, 0.5375], ["N", 0.0, 0.5, 0.5242], ["N", 0.1667, 0.8333, 0.5242], ["N", 0.0, 0.0, 0.5242], ["N", 0.1667, 0.3333, 0.5242], ["N", 0.3333, 0.6667, 0.5242], ["N", 0.3333, 0.1667, 0.5242], ["N", 0.5, 0.5, 0.5242], ["N", 0.6667, 0.8333, 0.5242], ["N", 0.5, 0.0, 0.5242], ["N", 0.6667, 0.3333, 0.5242], ["N", 0.8333, 0.6667, 0.5242], ["N", 0.8333, 0.1667, 0.5242], ["Ga", 0.0, 0.5, 0.4829], ["Ga", 0.1667, 0.8333, 0.4829], ["Ga", 0.0, 0.0, 0.4829], ["Ga", 0.1667, 0.3333, 0.4829], ["Ga", 0.3333, 0.6667, 0.4829], ["Ga", 0.3333, 0.1667, 0.4829], ["Ga", 0.5, 0.5, 0.4829], ["Ga", 0.6667, 0.8333, 0.4829], ["Ga", 0.5, 0.0, 0.4829], ["Ga", 0.6667, 0.3333, 0.4829], ["Ga", 0.8333, 0.6667, 0.4829], ["Ga", 0.8333, 0.1667, 0.4829], ["N", 0.1667, 0.6667, 0.4694], ["N", 0.3333, 1.0, 0.4694], ["N", 0.1667, 0.1667, 0.4694], ["N", 0.3333, 0.5, 0.4694], ["N", 0.5, 0.8333, 0.4694], ["N", 0.5, 0.3333, 0.4694], ["N", 0.6667, 0.6667, 0.4694], ["N", 0.8333, 1.0, 0.4694], ["N", 0.6667, 0.1667, 0.4694], ["N", 0.8333, 0.5, 0.4694], ["N", 0.0, 0.8333, 0.4694], ["N", 1.0, 0.3333, 0.4694], ["Ga", 0.1667, 0.6667, 0.428], ["Ga", 0.3333, 1.0, 0.428], ["Ga", 0.1667, 0.1667, 0.428], ["Ga", 0.3333, 0.5, 0.428], ["Ga", 0.5, 0.8333, 0.428], ["Ga", 0.5, 0.3333, 0.428], ["Ga", 0.6667, 0.6667, 0.428], ["Ga", 0.8333, 1.0, 0.428], ["Ga", 0.6667, 0.1667, 0.428], ["Ga", 0.8333, 0.5, 0.428], ["Ga", 0.0, 0.8333, 0.428], ["Ga", 1.0, 0.3333, 0.428], ["N", 0.0, 0.5, 0.4145], ["N", 0.1667, 0.8333, 0.4145], ["N", 0.0, 0.0, 0.4145], ["N", 0.1667, 0.3333, 0.4145], ["N", 0.3333, 0.6667, 0.4145], ["N", 0.3333, 0.1667, 0.4145], ["N", 0.5, 0.5, 0.4145], ["N", 0.6667, 0.8333, 0.4145], ["N", 0.5, 0.0, 0.4145], ["N", 0.6667, 0.3333, 0.4145], ["N", 0.8333, 0.6667, 0.4145], ["N", 0.8333, 0.1667, 0.4145], ["Ga", 0.0, 0.5, 0.3732], ["Ga", 0.1667, 0.8333, 0.3732], ["Ga", 0.0, 0.0, 0.3732], ["Ga", 0.1667, 0.3333, 0.3732], ["Ga", 0.3333, 0.6667, 0.3732], ["Ga", 0.3333, 0.1667, 0.3732], ["Ga", 0.5, 0.5, 0.3732], ["Ga", 0.6667, 0.8333, 0.3732], ["Ga", 0.5, 0.0, 0.3732], ["Ga", 0.6667, 0.3333, 0.3732], ["Ga", 0.8333, 0.6667, 0.3732], ["Ga", 0.8333, 0.1667, 0.3732], ["N", 0.1667, 0.6667, 0.3596], ["N", 0.3333, 1.0, 0.3596], ["N", 0.1667, 0.1667, 0.3596], ["N", 0.3333, 0.5, 0.3596], ["N", 0.5, 0.8333, 0.3596], ["N", 0.5, 0.3333, 0.3596], ["N", 0.6667, 0.6667, 0.3596], ["N", 0.8333, 1.0, 0.3596], ["N", 0.6667, 0.1667, 0.3596], ["N", 0.8333, 0.5, 0.3596], ["N", 0.0, 0.8333, 0.3596], ["N", 1.0, 0.3333, 0.3596], ["H", 0.3333, 1.0, 0.3381], ["H", 0.1667, 0.1667, 0.3381], ["H", 0.3333, 0.5, 0.3381], ["H", 0.5, 0.8333, 0.3381], ["H", 0.6667, 0.6667, 0.3381], ["H", 0.6667, 0.1667, 0.3381], ["H", 0.8333, 0.5, 0.3381], ["H", 0.0, 0.8333, 0.3381], ["H", 1.0, 0.3333, 0.3381], ["Ga", 0.0201, 0.5018, 0.9983], ["Ga", 0.1694, 0.835, 0.9992], ["Ga", 0.0013, 0.0023, 0.0021], ["Ga", 0.1711, 0.3266, 0.9982], ["Ga", 0.3443, 0.675, 0.0016], ["Ga", 0.3404, 0.1729, 0.0021], ["Ga", 0.5073, 0.5029, 0.0075], ["Ga", 0.6765, 0.8432, 0.0011], ["Ga", 0.507, 0.0033, 0.0077], ["Ga", 0.6761, 0.3465, 0.9995], ["Ga", 0.848, 0.6694, 0.0003], ["Ga", 0.8401, 0.1727, 0.9965], ["N", 0.1768, 0.6727, 0.0134], ["N", 0.3375, 0.0021, 0.0126], ["N", 0.1726, 0.1674, 0.0144], ["N", 0.3364, 0.5005, 0.0115], ["N", 0.507, 0.8369, 0.0157], ["N", 0.507, 0.3365, 0.0154], ["N", 0.6766, 0.671, 0.0126], ["N", 0.8383, 0.0094, 0.0143], ["N", 0.6734, 0.1745, 0.0114], ["N", 0.8487, 0.5016, 0.013], ["N", 0.007, 0.8377, 0.014], ["N", 0.0082, 0.3323, 0.0125], ["Ga", 0.1666, 0.667, 0.0549], ["Ga", 0.3315, 0.9993, 0.0557], ["Ga", 0.1666, 0.1671, 0.0554], ["Ga", 0.3312, 0.499, 0.0555], ["Ga", 0.5007, 0.8323, 0.0568], ["Ga", 0.501, 0.3321, 0.0566], ["Ga", 0.6702, 0.6692, 0.0556], ["Ga", 0.8344, 0.0023, 0.0551], ["Ga", 0.6707, 0.17, 0.0551], ["Ga", 0.8361, 0.5003, 0.0545], ["Ga", 0.001, 0.834, 0.0552], ["Ga", 0.0006, 0.333, 0.0542], ["N", 0.0, 0.5, 0.0684], ["N", 0.1667, 0.8333, 0.0684], ["N", 0.0, 0.0, 0.0684], ["N", 0.1667, 0.3333, 0.0684], ["N", 0.3333, 0.6667, 0.0684], ["N", 0.3333, 0.1667, 0.0684], ["N", 0.5, 0.5, 0.0684], ["N", 0.6667, 0.8333, 0.0684], ["N", 0.5, 0.0, 0.0684], ["N", 0.6667, 0.3333, 0.0684], ["N", 0.8333, 0.6667, 0.0684], ["N", 0.8333, 0.1667, 0.0684], ["Ga", 0.0, 0.5, 0.1097], ["Ga", 0.1667, 0.8333, 0.1097], ["Ga", 0.0, 0.0, 0.1097], ["Ga", 0.1667, 0.3333, 0.1097], ["Ga", 0.3333, 0.6667, 0.1097], ["Ga", 0.3333, 0.1667, 0.1097], ["Ga", 0.5, 0.5, 0.1097], ["Ga", 0.6667, 0.8333, 0.1097], ["Ga", 0.5, 0.0, 0.1097], ["Ga", 0.6667, 0.3333, 0.1097], ["Ga", 0.8333, 0.6667, 0.1097], ["Ga", 0.8333, 0.1667, 0.1097], ["N", 0.1667, 0.6667, 0.1232], ["N", 0.3333, 1.0, 0.1232], ["N", 0.1667, 0.1667, 0.1232], ["N", 0.3333, 0.5, 0.1232], ["N", 0.5, 0.8333, 0.1232], ["N", 0.5, 0.3333, 0.1232], ["N", 0.6667, 0.6667, 0.1232], ["N", 0.8333, 1.0, 0.1232], ["N", 0.6667, 0.1667, 0.1232], ["N", 0.8333, 0.5, 0.1232], ["N", 0.0, 0.8333, 0.1232], ["N", 1.0, 0.3333, 0.1232], ["Ga", 0.1667, 0.6667, 0.1646], ["Ga", 0.3333, 1.0, 0.1646], ["Ga", 0.1667, 0.1667, 0.1646], ["Ga", 0.3333, 0.5, 0.1646], ["Ga", 0.5, 0.8333, 0.1646], ["Ga", 0.5, 0.3333, 0.1646], ["Ga", 0.6667, 0.6667, 0.1646], ["Ga", 0.8333, 1.0, 0.1646], ["Ga", 0.6667, 0.1667, 0.1646], ["Ga", 0.8333, 0.5, 0.1646], ["Ga", 0.0, 0.8333, 0.1646], ["Ga", 1.0, 0.3333, 0.1646], ["N", 0.0, 0.5, 0.1781], ["N", 0.1667, 0.8333, 0.1781], ["N", 0.0, 0.0, 0.1781], ["N", 0.1667, 0.3333, 0.1781], ["N", 0.3333, 0.6667, 0.1781], ["N", 0.3333, 0.1667, 0.1781], ["N", 0.5, 0.5, 0.1781], ["N", 0.6667, 0.8333, 0.1781], ["N", 0.5, 0.0, 0.1781], ["N", 0.6667, 0.3333, 0.1781], ["N", 0.8333, 0.6667, 0.1781], ["N", 0.8333, 0.1667, 0.1781], ["Ga", 0.0, 0.5, 0.2194], ["Ga", 0.1667, 0.8333, 0.2194], ["Ga", 0.0, 0.0, 0.2194], ["Ga", 0.1667, 0.3333, 0.2194], ["Ga", 0.3333, 0.6667, 0.2194], ["Ga", 0.3333, 0.1667, 0.2194], ["Ga", 0.5, 0.5, 0.2194], ["Ga", 0.6667, 0.8333, 0.2194], ["Ga", 0.5, 0.0, 0.2194], ["Ga", 0.6667, 0.3333, 0.2194], ["Ga", 0.8333, 0.6667, 0.2194], ["Ga", 0.8333, 0.1667, 0.2194], ["N", 0.1667, 0.6667, 0.2329], ["N", 0.3333, 1.0, 0.2329], ["N", 0.1667, 0.1667, 0.2329], ["N", 0.3333, 0.5, 0.2329], ["N", 0.5, 0.8333, 0.2329], ["N", 0.5, 0.3333, 0.2329], ["N", 0.6667, 0.6667, 0.2329], ["N", 0.8333, 1.0, 0.2329], ["N", 0.6667, 0.1667, 0.2329], ["N", 0.8333, 0.5, 0.2329], ["N", 0.0, 0.8333, 0.2329], ["N", 1.0, 0.3333, 0.2329], ["H", 0.3333, 1.0, 0.2545], ["H", 0.1667, 0.1667, 0.2545], ["H", 0.3333, 0.5, 0.2545], ["H", 0.5, 0.8333, 0.2545], ["H", 0.6667, 0.6667, 0.2545], ["H", 0.6667, 0.1667, 0.2545], ["H", 0.8333, 0.5, 0.2545], ["H", 0.0, 0.8333, 0.2545], ["H", 1.0, 0.3333, 0.2545], ["B", 0.4618, 0.0991, 0.9051], ["O", 0.7283, 0.6819, 0.9145], ["O", 0.6967, 0.4115, 0.772], ["Al", 0.9927, 0.2706, 0.8228], ["Al", 0.1118, 0.8948, 0.8446], ["N", 0.5053, 0.5638, 0.6338], ["Al", 0.7346, 0.1927, 0.9269], ["Al", 0.72, 0.1502, 0.7051], ["N", 0.1801, 0.3284, 0.8211], ["Al", 0.4632, 0.9114, 0.6635], ["O", 0.0256, 0.1451, 0.6718], ["Al", 0.7312, 0.5528, 0.9387], ["O", 0.4776, 0.9692, 0.8246], ["O", 0.039, 0.3631, 0.714], ["Al", 0.1413, 0.1655, 0.8052], ["Al", 0.8, 0.2938, 0.6444], ["N", 0.0099, 0.0004, 0.6296], ["O", 0.5525, 0.7637, 0.714], ["Al", 0.3891, 0.7055, 0.6957], ["O", 0.8146, 0.7053, 0.6322], ["O", 0.3134, 0.1617, 0.6349], ["O", 0.4454, 0.6238, 0.8252], ["N", 0.4692, 0.2934, 0.8649], ["Al", 0.9019, 0.6111, 0.7491], ["N", 0.6006, 0.2257, 0.8288], ["B", 0.9338, 0.4868, 0.7996], ["N", 0.3574, 0.1517, 0.908], ["O", 0.339, 0.1981, 0.9634], ["Al", 0.9414, 0.4429, 0.7015], ["Al", 0.5275, 0.5945, 0.9109], ["Al", 0.0182, 0.6354, 0.9434], ["O", 0.6785, 0.0835, 0.7962], ["O", 0.9488, 0.4527, 0.6303], ["O", 0.2289, 0.8399, 0.8602], ["Al", 0.6041, 0.8907, 0.8963], ["Al", 0.9, 0.6354, 0.8448], ["O", 0.9904, 0.5727, 0.867], ["B", 0.1698, 0.8657, 0.7444], ["B", 0.9367, 0.2888, 0.8846], ["N", 0.9984, 0.6004, 0.7796], ["O", 0.0752, 0.7395, 0.7302], ["B", 0.0664, 0.7396, 0.7906], ["Al", 0.0923, 0.607, 0.6429], ["B", 0.2562, 0.5854, 0.7683], ["Al", 0.2985, 0.1805, 0.737], ["Al", 0.5024, 0.7328, 0.7498], ["O", 0.582, 0.2043, 0.9227], ["N", 0.6366, 0.2845, 0.6353], ["O", 0.7934, 0.9043, 0.7659], ["N", 0.1605, 0.8629, 0.7747], ["N", 0.2156, 0.0408, 0.9186], ["O", 0.8153, 0.2951, 0.6825], ["B", 0.7462, 0.7631, 0.761], ["Al", 0.6363, 0.3376, 0.7396], ["O", 0.9458, 0.1006, 0.808], ["O", 0.8613, 0.5248, 0.9217], ["O", 0.452, 0.9937, 0.633], ["Al", 0.6628, 0.7264, 0.6445], ["Al", 0.1603, 0.1256, 0.9458], ["O", 0.2365, 0.5895, 0.7944], ["Al", 0.9878, 0.8313, 0.6443], ["Al", 0.4122, 0.9291, 0.8579], ["Al", 0.4888, 0.2845, 0.9403], ["O", 0.9959, 0.0191, 0.9635], ["O", 0.399, 0.7139, 0.962], ["Al", 0.5672, 0.7477, 0.8508], ["O", 0.5185, 0.5836, 0.8732], ["Al", 0.1666, 0.6654, 0.8767], ["O", 0.6479, 0.1772, 0.7357], ["N", 0.1724, 0.6998, 0.9146], ["O", 0.8229, 0.2998, 0.8952], ["O", 0.2071, 0.3414, 0.6328], ["B", 0.5845, 0.0959, 0.8164], ["Al", 0.1233, 0.7678, 0.694], ["Al", 0.224, 0.4207, 0.8879], ["O", 0.034, 0.7571, 0.8193], ["O", 0.7064, 0.0355, 0.9149], ["N", 0.303, 0.5858, 0.7422], ["O", 0.3193, 0.5265, 0.9166], ["N", 0.5976, 0.6612, 0.7664], ["N", 0.8555, 0.1921, 0.955], ["Al", 0.1532, 0.1663, 0.6448], ["O", 0.838, 0.1601, 0.6322], ["Al", 0.3356, 0.5236, 0.6474], ["Al", 0.8609, 0.0141, 0.6456], ["O", 0.7765, 0.8632, 0.672], ["B", 0.3405, 0.9809, 0.7024], ["Al", 0.8339, 0.0044, 0.9425], ["O", 0.9157, 0.9779, 0.9134], ["Al", 0.2381, 0.8877, 0.9262], ["O", 0.0535, 0.5909, 0.6803], ["O", 0.6221, 0.0063, 0.6836], ["O", 0.0936, 0.759, 0.629], ["Al", 0.8415, 0.468, 0.8876], ["Al", 0.6972, 0.9061, 0.6982], ["Al", 0.2794, 0.0363, 0.7889], ["O", 0.4711, 0.3029, 0.7306], ["O", 0.2279, 0.1535, 0.7735], ["N", 0.0799, 0.512, 0.9583], ["O", 0.3013, 0.5207, 0.6863], ["O", 0.4522, 0.1069, 0.7796], ["O", 0.1868, 0.2512, 0.7218], ["O", 0.8418, 0.4963, 0.8195], ["O", 0.0456, 0.8481, 0.6781], ["O", 0.2201, 0.5438, 0.862], ["O", 0.8276, 0.4683, 0.7242], ["Al", 0.2242, 0.4309, 0.7182], ["Al", 0.0315, 0.3342, 0.9447], ["O", 0.5299, 0.7557, 0.9216], ["O", 0.8758, 0.6581, 0.9623], ["Al", 0.8425, 0.8319, 0.8925], ["O", 0.536, 0.4559, 0.9281], ["O", 0.1937, 0.0454, 0.8228], ["O", 0.9413, 0.2552, 0.8584], ["O", 0.9495, 0.8081, 0.8644], ["Al", 0.5721, 0.4756, 0.8569], ["N", 0.2647, 0.9919, 0.7269], ["B", 0.5391, 0.7862, 0.9505], ["B", 0.3581, 0.2449, 0.8856], ["O", 0.4124, 0.9613, 0.9141], ["O", 0.8354, 0.7222, 0.7516], ["O", 0.2451, 0.6069, 0.631], ["O", 0.498, 0.881, 0.7581], ["O", 0.0475, 0.3352, 0.9044], ["O", 0.7019, 0.8825, 0.626], ["O", 0.1568, 0.2909, 0.9573], ["O", 0.4232, 0.0894, 0.6838], ["Al", 0.7709, 0.9718, 0.7976], ["O", 0.5023, 0.0987, 0.8738], ["O", 0.1569, 0.8118, 0.96], ["O", 0.4737, 0.821, 0.8696], ["O", 0.6471, 0.3852, 0.9627], ["O", 0.9524, 0.3765, 0.8023], ["N", 0.3197, 0.8395, 0.6925], ["O", 0.7088, 0.8488, 0.8748], ["Al", 0.5823, 0.6412, 0.803], ["Al", 0.2537, 0.6189, 0.9368], ["Al", 0.4631, 0.1554, 0.6481], ["B", 0.5273, 0.2117, 0.8547], ["Al", 0.559, 0.0519, 0.7648], ["O", 0.7452, 0.5241, 0.8672], ["O", 0.6063, 0.5082, 0.82], ["O", 0.2664, 0.2912, 0.8867], ["O", 0.6836, 0.8166, 0.8197], ["Al", 0.0113, 0.1864, 0.7063], ["N", 0.6694, 0.8691, 0.9626], ["Al", 0.6658, 0.3899, 0.8073], ["O", 0.8293, 0.0748, 0.7141], ["O", 0.4717, 0.7566, 0.6623], ["Al", 0.2656, 0.5112, 0.8257]]}, "structure_after_r2scan": {"lattice_angstrom": [[9.567, 5.524, 0.0], [-9.567, 5.524, 0.0], [0.0, 0.0, 47.348]], "sites_fractional": [["Ga", 0.9815, 0.4853, 0.5901], ["Ga", 0.1548, 0.822, 0.591], ["Ga", 0.9953, 0.9958, 0.5901], ["Ga", 0.1666, 0.3346, 0.5936], ["Ga", 0.3174, 0.6562, 0.5921], ["Ga", 0.3243, 0.1653, 0.5933], ["Ga", 0.4957, 0.5059, 0.5968], ["Ga", 0.6622, 0.835, 0.5892], ["Ga", 0.4906, 0.9954, 0.5943], ["Ga", 0.6507, 0.3243, 0.5964], ["Ga", 0.8231, 0.6642, 0.5923], ["Ga", 0.8271, 0.1582, 0.5917], ["N", 0.1529, 0.6559, 0.5781], ["N", 0.3234, 0.9954, 0.5803], ["N", 0.1627, 0.1666, 0.5786], ["N", 0.329, 0.4984, 0.579], ["N", 0.4866, 0.8277, 0.5803], ["N", 0.4914, 0.3336, 0.5811], ["N", 0.6603, 0.6654, 0.5782], ["N", 0.8314, 0.9998, 0.5766], ["N", 0.6591, 0.1598, 0.5798], ["N", 0.8179, 0.4931, 0.5799], ["N", 0.9925, 0.8267, 0.5778], ["N", 0.9955, 0.3264, 0.5792], ["Ga", 0.1654, 0.6654, 0.5371], ["Ga", 0.3324, 0.0002, 0.5383], ["Ga", 0.1671, 0.1676, 0.5377], ["Ga", 0.3338, 0.4996, 0.5382], ["Ga", 0.4975, 0.8329, 0.5381], ["Ga", 0.4995, 0.3344, 0.5392], ["Ga", 0.6654, 0.6654, 0.5376], ["Ga", 0.8337, 0.0008, 0.5365], ["Ga", 0.6656, 0.1662, 0.5384], ["Ga", 0.83, 0.499, 0.5382], ["Ga", 0.9987, 0.8321, 0.5371], ["Ga", 0.0003, 0.3319, 0.5377], ["N", 0.0, 0.5, 0.5242], ["N", 0.1667, 0.8333, 0.5242], ["N", 0.0, 0.0, 0.5242], ["N", 0.1667, 0.3333, 0.5242], ["N", 0.3333, 0.6667, 0.5242], ["N", 0.3333, 0.1667, 0.5242], ["N", 0.5, 0.5, 0.5242], ["N", 0.6667, 0.8333, 0.5242], ["N", 0.5, 0.0, 0.5242], ["N", 0.6667, 0.3333, 0.5242], ["N", 0.8333, 0.6667, 0.5242], ["N", 0.8333, 0.1667, 0.5242], ["Ga", 0.0, 0.5, 0.4829], ["Ga", 0.1667, 0.8333, 0.4829], ["Ga", 0.0, 0.0, 0.4829], ["Ga", 0.1667, 0.3333, 0.4829], ["Ga", 0.3333, 0.6667, 0.4829], ["Ga", 0.3333, 0.1667, 0.4829], ["Ga", 0.5, 0.5, 0.4829], ["Ga", 0.6667, 0.8333, 0.4829], ["Ga", 0.5, 0.0, 0.4829], ["Ga", 0.6667, 0.3333, 0.4829], ["Ga", 0.8333, 0.6667, 0.4829], ["Ga", 0.8333, 0.1667, 0.4829], ["N", 0.1667, 0.6667, 0.4694], ["N", 0.3333, 1.0, 0.4694], ["N", 0.1667, 0.1667, 0.4694], ["N", 0.3333, 0.5, 0.4694], ["N", 0.5, 0.8333, 0.4694], ["N", 0.5, 0.3333, 0.4694], ["N", 0.6667, 0.6667, 0.4694], ["N", 0.8333, 1.0, 0.4694], ["N", 0.6667, 0.1667, 0.4694], ["N", 0.8333, 0.5, 0.4694], ["N", 0.0, 0.8333, 0.4694], ["N", 1.0, 0.3333, 0.4694], ["Ga", 0.1667, 0.6667, 0.428], ["Ga", 0.3333, 1.0, 0.428], ["Ga", 0.1667, 0.1667, 0.428], ["Ga", 0.3333, 0.5, 0.428], ["Ga", 0.5, 0.8333, 0.428], ["Ga", 0.5, 0.3333, 0.428], ["Ga", 0.6667, 0.6667, 0.428], ["Ga", 0.8333, 1.0, 0.428], ["Ga", 0.6667, 0.1667, 0.428], ["Ga", 0.8333, 0.5, 0.428], ["Ga", 0.0, 0.8333, 0.428], ["Ga", 1.0, 0.3333, 0.428], ["N", 0.0, 0.5, 0.4145], ["N", 0.1667, 0.8333, 0.4145], ["N", 0.0, 0.0, 0.4145], ["N", 0.1667, 0.3333, 0.4145], ["N", 0.3333, 0.6667, 0.4145], ["N", 0.3333, 0.1667, 0.4145], ["N", 0.5, 0.5, 0.4145], ["N", 0.6667, 0.8333, 0.4145], ["N", 0.5, 0.0, 0.4145], ["N", 0.6667, 0.3333, 0.4145], ["N", 0.8333, 0.6667, 0.4145], ["N", 0.8333, 0.1667, 0.4145], ["Ga", 0.0, 0.5, 0.3732], ["Ga", 0.1667, 0.8333, 0.3732], ["Ga", 0.0, 0.0, 0.3732], ["Ga", 0.1667, 0.3333, 0.3732], ["Ga", 0.3333, 0.6667, 0.3732], ["Ga", 0.3333, 0.1667, 0.3732], ["Ga", 0.5, 0.5, 0.3732], ["Ga", 0.6667, 0.8333, 0.3732], ["Ga", 0.5, 0.0, 0.3732], ["Ga", 0.6667, 0.3333, 0.3732], ["Ga", 0.8333, 0.6667, 0.3732], ["Ga", 0.8333, 0.1667, 0.3732], ["N", 0.1667, 0.6667, 0.3596], ["N", 0.3333, 1.0, 0.3596], ["N", 0.1667, 0.1667, 0.3596], ["N", 0.3333, 0.5, 0.3596], ["N", 0.5, 0.8333, 0.3596], ["N", 0.5, 0.3333, 0.3596], ["N", 0.6667, 0.6667, 0.3596], ["N", 0.8333, 1.0, 0.3596], ["N", 0.6667, 0.1667, 0.3596], ["N", 0.8333, 0.5, 0.3596], ["N", 0.0, 0.8333, 0.3596], ["N", 1.0, 0.3333, 0.3596], ["H", 0.3333, 1.0, 0.3381], ["H", 0.1667, 0.1667, 0.3381], ["H", 0.3333, 0.5, 0.3381], ["H", 0.5, 0.8333, 0.3381], ["H", 0.6667, 0.6667, 0.3381], ["H", 0.6667, 0.1667, 0.3381], ["H", 0.8333, 0.5, 0.3381], ["H", 0.0, 0.8333, 0.3381], ["H", 1.0, 0.3333, 0.3381], ["Ga", 0.0218, 0.5034, 0.9984], ["Ga", 0.174, 0.8389, 0.999], ["Ga", 0.0025, 0.0028, 0.0021], ["Ga", 0.1736, 0.329, 0.9984], ["Ga", 0.3495, 0.6791, 0.0017], ["Ga", 0.3427, 0.1723, 0.0022], ["Ga", 0.5097, 0.5043, 0.0026], ["Ga", 0.6747, 0.8432, 0.0014], ["Ga", 0.5078, 0.0069, 0.9938], ["Ga", 0.6766, 0.3442, 0.9996], ["Ga", 0.8481, 0.6703, 0.0003], ["Ga", 0.8383, 0.1732, 0.997], ["N", 0.1789, 0.6742, 0.0131], ["N", 0.3374, 0.0033, 0.0129], ["N", 0.1737, 0.169, 0.0142], ["N", 0.338, 0.5016, 0.0116], ["N", 0.5093, 0.8397, 0.0152], ["N", 0.5084, 0.3386, 0.0149], ["N", 0.6785, 0.6718, 0.0128], ["N", 0.84, 0.01, 0.0142], ["N", 0.6756, 0.1765, 0.012], ["N", 0.85, 0.5033, 0.0129], ["N", 0.0081, 0.8382, 0.0138], ["N", 0.0099, 0.3335, 0.0125], ["Ga", 0.1675, 0.6676, 0.0546], ["Ga", 0.3343, 0.9995, 0.0543], ["Ga", 0.1674, 0.1672, 0.0552], ["Ga", 0.3328, 0.4997, 0.0547], ["Ga", 0.5011, 0.8355, 0.0553], ["Ga", 0.5013, 0.3334, 0.0558], ["Ga", 0.6689, 0.6682, 0.0549], ["Ga", 0.8339, 0.0022, 0.0549], ["Ga", 0.6674, 0.1671, 0.0535], ["Ga", 0.8356, 0.4995, 0.0543], ["Ga", 0.0015, 0.834, 0.0549], ["Ga", 0.0002, 0.3326, 0.054], ["N", 0.0, 0.5, 0.0684], ["N", 0.1667, 0.8333, 0.0684], ["N", 0.0, 0.0, 0.0684], ["N", 0.1667, 0.3333, 0.0684], ["N", 0.3333, 0.6667, 0.0684], ["N", 0.3333, 0.1667, 0.0684], ["N", 0.5, 0.5, 0.0684], ["N", 0.6667, 0.8333, 0.0684], ["N", 0.5, 0.0, 0.0684], ["N", 0.6667, 0.3333, 0.0684], ["N", 0.8333, 0.6667, 0.0684], ["N", 0.8333, 0.1667, 0.0684], ["Ga", 0.0, 0.5, 0.1097], ["Ga", 0.1667, 0.8333, 0.1097], ["Ga", 0.0, 0.0, 0.1097], ["Ga", 0.1667, 0.3333, 0.1097], ["Ga", 0.3333, 0.6667, 0.1097], ["Ga", 0.3333, 0.1667, 0.1097], ["Ga", 0.5, 0.5, 0.1097], ["Ga", 0.6667, 0.8333, 0.1097], ["Ga", 0.5, 0.0, 0.1097], ["Ga", 0.6667, 0.3333, 0.1097], ["Ga", 0.8333, 0.6667, 0.1097], ["Ga", 0.8333, 0.1667, 0.1097], ["N", 0.1667, 0.6667, 0.1232], ["N", 0.3333, 1.0, 0.1232], ["N", 0.1667, 0.1667, 0.1232], ["N", 0.3333, 0.5, 0.1232], ["N", 0.5, 0.8333, 0.1232], ["N", 0.5, 0.3333, 0.1232], ["N", 0.6667, 0.6667, 0.1232], ["N", 0.8333, 1.0, 0.1232], ["N", 0.6667, 0.1667, 0.1232], ["N", 0.8333, 0.5, 0.1232], ["N", 0.0, 0.8333, 0.1232], ["N", 1.0, 0.3333, 0.1232], ["Ga", 0.1667, 0.6667, 0.1646], ["Ga", 0.3333, 1.0, 0.1646], ["Ga", 0.1667, 0.1667, 0.1646], ["Ga", 0.3333, 0.5, 0.1646], ["Ga", 0.5, 0.8333, 0.1646], ["Ga", 0.5, 0.3333, 0.1646], ["Ga", 0.6667, 0.6667, 0.1646], ["Ga", 0.8333, 1.0, 0.1646], ["Ga", 0.6667, 0.1667, 0.1646], ["Ga", 0.8333, 0.5, 0.1646], ["Ga", 0.0, 0.8333, 0.1646], ["Ga", 1.0, 0.3333, 0.1646], ["N", 0.0, 0.5, 0.1781], ["N", 0.1667, 0.8333, 0.1781], ["N", 0.0, 0.0, 0.1781], ["N", 0.1667, 0.3333, 0.1781], ["N", 0.3333, 0.6667, 0.1781], ["N", 0.3333, 0.1667, 0.1781], ["N", 0.5, 0.5, 0.1781], ["N", 0.6667, 0.8333, 0.1781], ["N", 0.5, 0.0, 0.1781], ["N", 0.6667, 0.3333, 0.1781], ["N", 0.8333, 0.6667, 0.1781], ["N", 0.8333, 0.1667, 0.1781], ["Ga", 0.0, 0.5, 0.2194], ["Ga", 0.1667, 0.8333, 0.2194], ["Ga", 0.0, 0.0, 0.2194], ["Ga", 0.1667, 0.3333, 0.2194], ["Ga", 0.3333, 0.6667, 0.2194], ["Ga", 0.3333, 0.1667, 0.2194], ["Ga", 0.5, 0.5, 0.2194], ["Ga", 0.6667, 0.8333, 0.2194], ["Ga", 0.5, 0.0, 0.2194], ["Ga", 0.6667, 0.3333, 0.2194], ["Ga", 0.8333, 0.6667, 0.2194], ["Ga", 0.8333, 0.1667, 0.2194], ["N", 0.1667, 0.6667, 0.2329], ["N", 0.3333, 1.0, 0.2329], ["N", 0.1667, 0.1667, 0.2329], ["N", 0.3333, 0.5, 0.2329], ["N", 0.5, 0.8333, 0.2329], ["N", 0.5, 0.3333, 0.2329], ["N", 0.6667, 0.6667, 0.2329], ["N", 0.8333, 1.0, 0.2329], ["N", 0.6667, 0.1667, 0.2329], ["N", 0.8333, 0.5, 0.2329], ["N", 0.0, 0.8333, 0.2329], ["N", 1.0, 0.3333, 0.2329], ["H", 0.3333, 1.0, 0.2545], ["H", 0.1667, 0.1667, 0.2545], ["H", 0.3333, 0.5, 0.2545], ["H", 0.5, 0.8333, 0.2545], ["H", 0.6667, 0.6667, 0.2545], ["H", 0.6667, 0.1667, 0.2545], ["H", 0.8333, 0.5, 0.2545], ["H", 0.0, 0.8333, 0.2545], ["H", 1.0, 0.3333, 0.2545], ["B", 0.4623, 0.1028, 0.9037], ["O", 0.731, 0.679, 0.9141], ["O", 0.6998, 0.4126, 0.7714], ["Al", 0.9902, 0.2673, 0.8229], ["Al", 0.1149, 0.8894, 0.8448], ["N", 0.5079, 0.5689, 0.6342], ["Al", 0.7298, 0.1851, 0.9282], ["Al", 0.7142, 0.1427, 0.7054], ["N", 0.1771, 0.3268, 0.8203], ["Al", 0.4514, 0.9067, 0.6653], ["O", 0.0208, 0.1395, 0.672], ["Al", 0.7325, 0.5514, 0.9389], ["O", 0.4809, 0.9715, 0.8283], ["O", 0.0332, 0.3574, 0.7141], ["Al", 0.1394, 0.1627, 0.8058], ["Al", 0.797, 0.2891, 0.6447], ["N", 0.0089, 0.9975, 0.6297], ["O", 0.547, 0.7584, 0.7142], ["Al", 0.3753, 0.7008, 0.6993], ["O", 0.8191, 0.701, 0.6317], ["O", 0.3108, 0.1579, 0.6349], ["O", 0.4458, 0.6203, 0.825], ["N", 0.4646, 0.2942, 0.863], ["Al", 0.8953, 0.6043, 0.7496], ["N", 0.6014, 0.2274, 0.8281], ["B", 0.935, 0.4836, 0.7991], ["N", 0.3568, 0.1536, 0.9069], ["O", 0.3412, 0.2028, 0.9634], ["Al", 0.9356, 0.4368, 0.7016], ["Al", 0.5296, 0.5916, 0.9107], ["Al", 0.0196, 0.6353, 0.9434], ["O", 0.6741, 0.077, 0.7969], ["O", 0.9445, 0.4491, 0.6303], ["O", 0.2318, 0.8363, 0.8599], ["Al", 0.6185, 0.8875, 0.8958], ["Al", 0.9021, 0.6307, 0.8449], ["O", 0.9915, 0.5672, 0.8668], ["B", 0.1634, 0.8639, 0.7446], ["B", 0.9333, 0.2855, 0.8848], ["N", 0.0, 0.5967, 0.779], ["O", 0.0677, 0.7372, 0.7305], ["B", 0.0669, 0.7357, 0.7904], ["Al", 0.0888, 0.6026, 0.6432], ["B", 0.2503, 0.5886, 0.7684], ["Al", 0.2953, 0.1782, 0.7378], ["Al", 0.5009, 0.7311, 0.7503], ["O", 0.575, 0.1939, 0.9238], ["N", 0.6329, 0.2783, 0.6352], ["O", 0.7866, 0.9001, 0.7653], ["N", 0.1591, 0.8603, 0.7747], ["N", 0.2183, 0.0416, 0.9188], ["O", 0.8097, 0.2882, 0.6826], ["B", 0.7418, 0.7585, 0.7609], ["Al", 0.6336, 0.3327, 0.7397], ["O", 0.9439, 0.0966, 0.808], ["O", 0.8644, 0.5268, 0.9214], ["O", 0.4473, 0.9873, 0.6336], ["Al", 0.6735, 0.7224, 0.6442], ["Al", 0.1651, 0.128, 0.9463], ["O", 0.2382, 0.5915, 0.7947], ["Al", 0.9907, 0.83, 0.6439], ["Al", 0.4178, 0.9328, 0.8632], ["Al", 0.4907, 0.2838, 0.9407], ["O", 0.9997, 0.0188, 0.9634], ["O", 0.4027, 0.7093, 0.9616], ["Al", 0.5694, 0.7459, 0.8504], ["O", 0.5228, 0.5847, 0.8729], ["Al", 0.1675, 0.6631, 0.8767], ["O", 0.6453, 0.1722, 0.7362], ["N", 0.1738, 0.6976, 0.9145], ["O", 0.8203, 0.2965, 0.8959], ["O", 0.2026, 0.3361, 0.6323], ["B", 0.5841, 0.0936, 0.8182], ["Al", 0.1152, 0.7615, 0.6947], ["Al", 0.2217, 0.4185, 0.8882], ["O", 0.0374, 0.7518, 0.8193], ["O", 0.7079, 0.0336, 0.9144], ["N", 0.298, 0.5885, 0.7419], ["O", 0.3202, 0.525, 0.9164], ["N", 0.594, 0.6561, 0.7661], ["N", 0.8558, 0.1886, 0.9553], ["Al", 0.1512, 0.1659, 0.6449], ["O", 0.8347, 0.1553, 0.6324], ["Al", 0.352, 0.5557, 0.6501], ["Al", 0.8602, 0.011, 0.6464], ["O", 0.7724, 0.8559, 0.6725], ["B", 0.3322, 0.9769, 0.7032], ["Al", 0.8385, 0.0012, 0.943], ["O", 0.9143, 0.9733, 0.9132], ["Al", 0.2392, 0.8864, 0.9259], ["O", 0.0494, 0.5855, 0.6805], ["O", 0.6155, 0.9971, 0.684], ["O", 0.0946, 0.7565, 0.6289], ["Al", 0.8428, 0.4651, 0.8878], ["Al", 0.6929, 0.8991, 0.6987], ["Al", 0.2772, 0.0332, 0.7895], ["O", 0.4685, 0.2981, 0.7306], ["O", 0.2268, 0.1516, 0.774], ["N", 0.0806, 0.5111, 0.9582], ["O", 0.2952, 0.5182, 0.6876], ["O", 0.4484, 0.102, 0.7796], ["O", 0.1828, 0.2477, 0.7223], ["O", 0.8441, 0.4947, 0.8189], ["O", 0.0412, 0.8426, 0.6779], ["O", 0.2211, 0.5417, 0.862], ["O", 0.8227, 0.4647, 0.7237], ["Al", 0.2183, 0.4267, 0.7191], ["Al", 0.0304, 0.3326, 0.9449], ["O", 0.5361, 0.7538, 0.921], ["O", 0.877, 0.6561, 0.9623], ["Al", 0.8468, 0.8274, 0.8924], ["O", 0.5389, 0.452, 0.9268], ["O", 0.1908, 0.0407, 0.823], ["O", 0.9364, 0.2523, 0.8583], ["O", 0.9527, 0.802, 0.8643], ["Al", 0.5746, 0.4765, 0.8566], ["N", 0.2569, 0.9907, 0.727], ["B", 0.5438, 0.7823, 0.9502], ["B", 0.3564, 0.2458, 0.8845], ["O", 0.404, 0.9564, 0.9079], ["O", 0.8325, 0.7184, 0.752], ["O", 0.2391, 0.602, 0.6301], ["O", 0.4942, 0.878, 0.7577], ["O", 0.0456, 0.3331, 0.9042], ["O", 0.7035, 0.8773, 0.6264], ["O", 0.1564, 0.2901, 0.9573], ["O", 0.4189, 0.0808, 0.6837], ["Al", 0.7697, 0.9689, 0.7976], ["O", 0.5154, 0.1141, 0.8738], ["O", 0.1567, 0.8111, 0.9596], ["O", 0.484, 0.8222, 0.87], ["O", 0.6505, 0.384, 0.9624], ["O", 0.9501, 0.3712, 0.8014], ["N", 0.3108, 0.835, 0.6943], ["O", 0.718, 0.8454, 0.8733], ["Al", 0.5817, 0.6377, 0.8029], ["Al", 0.2557, 0.6173, 0.937], ["Al", 0.4593, 0.1499, 0.6484], ["B", 0.529, 0.2167, 0.854], ["Al", 0.557, 0.0478, 0.7658], ["O", 0.746, 0.5184, 0.8667], ["O", 0.6103, 0.5085, 0.8196], ["O", 0.262, 0.2891, 0.8852], ["O", 0.6832, 0.8131, 0.8188], ["Al", 0.0074, 0.1813, 0.7067], ["N", 0.6737, 0.8642, 0.9624], ["Al", 0.6681, 0.3902, 0.8069], ["O", 0.8251, 0.0687, 0.7139], ["O", 0.4461, 0.7441, 0.6637], ["Al", 0.2661, 0.5092, 0.826]]}, "definitions": "The barrier for holes is the channel's valence edge less the insulator's, and that for electrons is the insulator's conduction edge less the channel's. By our own rule, the glass's valence edge passes over one filled level for every 20 anions, which in oxides usually puts it 0.2 to 0.7 eV under the highest, and with nitrogen can put it further. Its conduction edge passes over up to as many empty levels that are spread over fewer than ten atoms.", "run_times": ["r²SCAN and HSE06 on the channel's crystal (4 atoms): 11 s on 16 vCPUs (Intel Xeon).", "melt, quench and vibrations of the glass with PET-MAD, 6 runs (130 atoms): 2,277 to 3,212 s each on 4 vCPUs (AMD EPYC).", "r²SCAN relaxation of the glass in the DFT code, 6 runs (130 atoms): 185 to 742 s each on 16 vCPUs (Intel Xeon).", "levels of the glass in the DFT code, once with HSE06 and twice with dielectric-dependent PBE0, 6 runs (130 atoms): 253 to 507 s each on 16 vCPUs (Intel Xeon).", "melt and quench of the insulator on the channel with PET-MAD, 10 runs (318 atoms): 1,314 to 1,953 s each on 16 vCPUs (AMD EPYC, Intel Xeon).", "r²SCAN relaxation of the stack in the DFT code, 10 runs (408 atoms): 375 to 2,450 s each on 16 vCPUs (Intel Xeon)."]}